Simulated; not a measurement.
{"formula": "Y3Co2Sn4", "space_group": "C2/m", "property": "Bader charges", "method": {"name": "r²SCAN, with Bader's analysis of the density", "program": "our DFT code", "known_error": "In our tests on over 100 crystals, our DFT code's and VASP's mean charges of an element differed by 0.01 e in the median, and by about 0.3 e at most, in perchlorates, where our DFT code's match a calculation with all the electrons."}, "notes": ["Sites are numbered by element in the order of the structure's list, and are given only where an element's atoms differ by 0.05 e or more.", "A Bader charge is not an oxidation state: in a salt it's usually smaller, and in an alloy it also counts how the atoms share the space.", "Our own script averages the atoms' charges, and gives any maximum of the density on a bond between two like atoms of a non-metal or metalloid to those atoms.", "Electrons between the atoms, as in an electride, count as an atom's unless the density has a maximum there.", "The values leave out spin–orbit coupling.", "The remaining notes are on the crystal's structure and ground state.", "r²SCAN puts the magnetic metals Cr, Fe and Co too low in energy beside many of their compounds, so one that has been made can seem unstable, most of all where that element is among its competing phases.", "r²SCAN can give a metal moments that are too large, or that the real one lacks, and can choose the wrong order."], "caution": "The crystal's structure or ground state is in some doubt; see the notes after the results.", "structure": {"cell": {"a": 11.203, "b": 4.472, "c": 8.591, "beta": 107.37}, "sites": [["Y", "2a", 0, 0, 0], ["Y", "4i", 0.3662, 0, 0.3157], ["Co", "4i", 0.3048, 0, 0.6234], ["Sn", "4i", 0.088, 0, 0.3917], ["Sn", "4i", 0.297, 0, 0.9197]], "relaxed_in": "r²SCAN", "starting_structure": "a calculated one from the Alexandria database"}, "values": {"mean_charges_e": {"Y": 1.58, "Co": -0.47, "Sn": -0.95}, "charges_of_unlike_sites_e": {"Sn1": -0.85, "Sn2": -1.05}, "mean_basin_volumes_Å3": {"Y": 17.1, "Co": 16.8, "Sn": 30.2}}, "ground_state": {"method": "r²SCAN", "program": "our DFT code", "energy_above_hull_meV_per_atom": 37, "magnetic_order": "antiferromagnetic"}, "notes_on_the_results": {"notes": ["The remaining notes are on the crystal's structure and ground state.", "In its magnetic order, a distortion shifts atoms by up to 0.02 Å, which is averaged out in the structure that is given."]}, "run_times": {"this_property": ["Our DFT code, r²SCAN single point with Bader charges (18 atoms, 240 k-points, spin-polarised): 4.2 min on 16 vCPUs (AMD EPYC)."]}}